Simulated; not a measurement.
{"material": "GaN with Lu on 33.3% of the cation sites, as a (0001) film at -1% biaxial strain", "wanted": "its permittivity, stiffness and piezoelectric constants", "series": ["GaN with 16 X on cation sites, in a cell of 48 formula units, as a film at -1% strain: the element X changes", "GaN with n Lu on cation sites, in a cell of 48 formula units, as a film at -1% strain: the number n changes", "GaN with 16 Lu on cation sites, in a cell of 48 formula units, as a film: the strain changes"], "method": "Plane-wave PAW DFT in our DFT code, at 0 K, in a neutral periodic cell of 48 formula units, Ga32Lu16N48, with a smooth cutoff centred at 570 eV (510 in HSE06). Structures were searched with the learned potential PET-MAD, and relaxed on the forces of r²SCAN+rVV10. The cations are in one fixed quasi-random arrangement. The film is a bulk cell with no surfaces, whose plane is held at this strain from the same composition's stress-free wurtzite phase (positive is tensile). Its height is free. Values in r²SCAN, PBEsol and LDA are each relaxed again in that functional, on its own lattice. Gaps are between the last filled and the first empty level on four k-points that include Γ, after a search for lower electronic states, and HSE06's are on the r²SCAN+rVV10 structures. Optical permittivities and Born charges are by perturbation theory, on k-points that our DFT code refines. The ions' harmonic response, the stiffness and the Berry phases are by finite differences on a shifted 2×2×2 k-mesh.", "definitions": "Permittivities are relative and at fixed strain, stiffnesses are at fixed field, and piezoelectric constants are the proper ones. All are those of one domain, with no part from moving walls, hopping defects or a change of phase. Axis 3 is c, from a cation to the anion that it bonds along c, and the tensors are averaged about it. d33f = e33/C33 and e31f = e31 − e33·C13/C33 are a clamped film's, kt² = e33²/(e33² + ε₀·ε33·C33), and the sound speed is the longitudinal one at open circuit. Stiffnesses are the slopes of the stress in the strained state, and C13 is that of σ3. The effective polar frequency is that at which one vibration with all the Born charges' strength would give the ions' part of the permittivity. The shifts are means along axis 3, for a field or a strain along it, and linearity is tested only there. Coordinations are Hoppe's effective ones.", "known_errors": ["Mean errors of r²SCAN+rVV10 against measurements at room temperature, with marks that were set beforehand: undoped wurtzites' stiffness, 5% on 15 values (mark 10%); undoped wurtzites' piezoelectric constants, 17% on 6 values (mark 20%); undoped wurtzites' static permittivity, 8% on 5 values (mark 15%); d33 in wurtzite alloys other than AlScN, 57% on 4 values (mark 30%), which misses; their gain in d33, 37% on 6 changes with doping (mark 50%); wurtzites' optical permittivity, 12% on 11 values (mark 10%) and 37% on 5 changes with doping (mark 50%), which misses.", "For GaN alone, the sizes were off by these amounts: static permittivity +0 to +1% (2 values); stiffness −2 to +5% (5 values); optical permittivity +1% (1 value).", "Most alloys' measured values are films' or resonators', and laboratories differ by up to about half, so that error may not all be the method's. Strained films, GaN's piezoelectric constants and hosts other than AlN, GaN and ZnO weren't checked against measurements.", "Against denser k-meshes, in three alloys, the semilocal permittivities, stiffnesses and e33 moved by 0.2% at most, and the shears' e by under 2%.", "In 8 polar cells VASP, along our DFT code's patterns of shifts, differed on average by 12.6% in the ions' part of ε33, 1.2% in e33 and 0.3% in C33.", "In 12 nitride alloys, the standard deviation between two or three quasi-random arrangements was 0 to 8% in e33, 1 to 12% in d33f and 0 to 5% in ε33."], "phases": {"wurtzite": {"static_permittivity_33": {"r²SCAN+rVV10": 12.35, "r²SCAN": 12.41, "PBEsol": 12.99, "LDA": 12.59}, "static_permittivity_11": {"r²SCAN+rVV10": 10.26, "r²SCAN": 10.31, "PBEsol": 10.84, "LDA": 10.54}, "optical_permittivity_33": {"r²SCAN+rVV10": 5.93, "r²SCAN": 5.91, "PBEsol": 6.48, "LDA": 6.37}, "optical_permittivity_11": {"r²SCAN+rVV10": 5.79, "r²SCAN": 5.76, "PBEsol": 6.3, "LDA": 6.21}, "e33_C_per_m2": {"r²SCAN+rVV10": 1.45, "r²SCAN": 1.36, "PBEsol": 1.4, "LDA": 1.47}, "e31_C_per_m2": {"r²SCAN+rVV10": -0.6, "r²SCAN": -0.57, "PBEsol": -0.57, "LDA": -0.59}, "e15_C_per_m2": {"r²SCAN+rVV10": -0.36, "r²SCAN": -0.33, "PBEsol": -0.34, "LDA": -0.36}, "d33f_pm_per_V": {"r²SCAN+rVV10": 5.95, "r²SCAN": 5.61, "PBEsol": 6.04, "LDA": 5.98}, "e31f_C_per_m2": {"r²SCAN+rVV10": -1.34, "r²SCAN": -1.25, "PBEsol": -1.29, "LDA": -1.37}, "thickness_coupling_kt2_percent": {"r²SCAN+rVV10": 7.3, "r²SCAN": 6.5, "PBEsol": 6.8, "LDA": 7.3}, "C33_GPa": {"r²SCAN+rVV10": 244, "r²SCAN": 243, "PBEsol": 231, "LDA": 245}, "C11_GPa": {"r²SCAN+rVV10": 268, "r²SCAN": 266, "PBEsol": 255, "LDA": 271}, "C12_GPa": {"r²SCAN+rVV10": 141, "r²SCAN": 136, "PBEsol": 134, "LDA": 145}, "C13_GPa": {"r²SCAN+rVV10": 125, "r²SCAN": 121, "PBEsol": 119, "LDA": 129}, "C44_GPa": {"r²SCAN+rVV10": 65, "r²SCAN": 65, "PBEsol": 61, "LDA": 64}, "sound_speed_along_c_km_per_s": {"r²SCAN+rVV10": 5.82, "r²SCAN": 5.81, "PBEsol": 5.66, "LDA": 5.77}, "gap_eV": {"r²SCAN+rVV10": 2.53, "r²SCAN": 2.53, "PBEsol": 2.08, "LDA": 2.28, "HSE06": 3.35}, "lattice_constants_A": {"r²SCAN+rVV10": [3.324, 5.318], "r²SCAN": [3.331, 5.335], "PBEsol": [3.325, 5.323], "LDA": [3.294, 5.273]}, "what_explains_them_in_r²SCAN+rVV10": {"c_over_a": 1.6, "mean_u": 0.3828, "least_and_most_buckling_of_a_column_A": [0.42, 0.73], "volume_per_cation_site_A3": 25.45, "density_g_per_cm3": 7.753, "by_element": {"Ga": {"coordination": 4.0, "bond_A": 1.962, "bader_charge_e": 1.63, "born_charge_11_33_e": [2.7, 2.8], "shift_against_N_pm_per_MV_per_cm": 0.27, "shift_against_N_pm_per_percent_of_strain": 0.69}, "Lu": {"coordination": 4.0, "bond_A": 2.159, "bader_charge_e": 1.93, "born_charge_11_33_e": [2.85, 3.12], "shift_against_N_pm_per_MV_per_cm": 0.38, "shift_against_N_pm_per_percent_of_strain": 2.27}, "N": {"coordination": 3.7, "bond_A": 2.005, "bader_charge_e": -1.73, "born_charge_11_33_e": [-2.75, -2.91]}}, "mean_stress_in_the_plane_GPa": -2.7, "effective_polar_frequency_11_33_per_cm": [521, 459], "ions'_part_of_the_permittivity_33": {"linear": 6.41, "between fields of ±1 MV/cm": 6.42}, "with_the_ions_clamped": {"e33_C_per_m2": -0.85, "C33_GPa": 363}, "ions'_part_of_e33_C_per_m2": {"linear": 2.3, "between strains of ±0.5%": 2.3}}}}, "changes": {"from": "GaN with Lu on 33.3% of the cation sites, as a (0001) film at 0% biaxial strain", "the wurtzite phase's static permittivity along c": {"r²SCAN+rVV10": -0.59, "r²SCAN": -0.57, "PBEsol": -0.63, "LDA": -0.6, "methods_agree_on_the_sign": "yes"}, "the wurtzite phase's e33, in C/m²": {"r²SCAN+rVV10": -0.3, "r²SCAN": -0.3, "PBEsol": -0.31, "LDA": -0.32, "methods_agree_on_the_sign": "yes"}, "the wurtzite phase's d33 with its plane clamped, in pm/V": {"r²SCAN+rVV10": -1.84, "r²SCAN": -1.79, "PBEsol": -1.99, "LDA": -1.95, "methods_agree_on_the_sign": "yes"}, "the wurtzite phase's thickness coupling kt², in %": {"r²SCAN+rVV10": -3.4, "r²SCAN": -3.2, "PBEsol": -3.4, "LDA": -3.6, "methods_agree_on_the_sign": "yes"}, "the wurtzite phase's C33, in GPa": {"r²SCAN+rVV10": 19, "r²SCAN": 18, "PBEsol": 18, "LDA": 19, "methods_agree_on_the_sign": "yes"}}, "r²SCAN+rVV10_structure_of_the_wurtzite_phase": {"cell_A": [[9.973, 0.0, 0.0], [0.0, 11.515, 0.0], [0.0, 0.0, 10.637]], "fractional_positions": {"Ga": "0.9983 0.0118 0.9967; 0.1673 0.2429 0.9986; 0.9974 0.1592 0.2485; 0.9927 0.0085 0.5024; 0.1516 0.2548 0.5017; 0.9939 0.1703 0.7502; 0.1636 0.4134 0.7516; 0.9919 0.6704 0.2600; 0.1548 0.9250 0.2578; 0.9904 0.4954 0.5111; 0.9940 0.6690 0.7441; 0.1590 0.9209 0.7491; 0.3330 0.1695 0.2621; 0.5082 0.4076 0.2579; 0.5128 0.2489 0.4977; 0.3374 0.4949 0.0084; 0.5017 0.7475 0.9960; 0.5137 0.9203 0.2585; 0.5135 0.7502 0.5058; 0.5053 0.9122 0.7435; 0.8317 0.2463 0.9952; 0.6724 0.1602 0.2596; 0.6762 0.9970 0.5029; 0.8329 0.2483 0.5047; 0.6748 0.1631 0.7439; 0.8317 0.4133 0.7484; 0.6581 0.4993 0.9968; 0.8389 0.9205 0.2580; 0.6789 0.5017 0.5064; 0.8302 0.7514 0.5065; 0.6737 0.6694 0.7468; 0.8400 0.9223 0.7445", "Lu": "0.1591 0.4078 0.2415; 0.9950 0.4934 0.9818; 0.1515 0.7577 0.0069; 0.1573 0.7535 0.4935; 0.3328 0.9969 0.0134; 0.5035 0.2548 0.0084; 0.3391 0.0012 0.4796; 0.3284 0.1620 0.7379; 0.5086 0.4163 0.7430; 0.3401 0.6719 0.2380; 0.3342 0.4940 0.4895; 0.3339 0.6700 0.7582; 0.6696 0.0002 0.9966; 0.8298 0.4107 0.2511; 0.8269 0.7550 0.9921; 0.6700 0.6694 0.2527", "N": "0.9971 0.0013 0.1855; 0.1656 0.2266 0.1839; 0.9933 0.1686 0.4361; 0.1432 0.4138 0.4427; 0.9995 0.0085 0.6867; 0.1460 0.2565 0.6851; 0.9992 0.1740 0.9364; 0.1831 0.4055 0.9426; 0.9937 0.5166 0.1829; 0.1518 0.7604 0.2148; 0.9785 0.6547 0.4445; 0.1454 0.9314 0.4370; 0.9981 0.4995 0.7011; 0.1524 0.7576 0.6996; 0.9933 0.6662 0.9235; 0.1535 0.9316 0.9331; 0.3374 0.0004 0.2270; 0.5046 0.2417 0.2133; 0.3301 0.1909 0.4485; 0.5255 0.4109 0.4438; 0.3330 0.9799 0.6863; 0.5161 0.2384 0.6805; 0.3290 0.1681 0.9407; 0.4957 0.4279 0.9426; 0.3472 0.4851 0.1987; 0.5100 0.7716 0.1767; 0.3499 0.6767 0.4436; 0.5264 0.9075 0.4398; 0.3202 0.4943 0.6905; 0.5171 0.7519 0.6873; 0.3333 0.6614 0.9697; 0.4986 0.9027 0.9261; 0.6736 0.0012 0.2028; 0.8337 0.2330 0.1816; 0.6736 0.1613 0.4439; 0.8331 0.4115 0.4556; 0.6716 0.9986 0.6894; 0.8335 0.2496 0.6887; 0.6750 0.1719 0.9261; 0.8102 0.4063 0.9341; 0.6540 0.4935 0.1807; 0.8453 0.7626 0.1953; 0.6722 0.6645 0.4547; 0.8379 0.9164 0.4448; 0.6866 0.5103 0.6876; 0.8347 0.7566 0.6926; 0.6526 0.6580 0.9324; 0.8490 0.9292 0.9259"}}, "run_times": ["one phase's search with PET-MAD, and its r²SCAN+rVV10 relaxations in our DFT code (96 atoms): 214 s on 4 vCPUs (AMD EPYC).", "one phase's search with PET-MAD, and its r²SCAN+rVV10 relaxations in our DFT code (96 atoms): 116 s on 8 vCPUs (AMD EPYC).", "one phase's r²SCAN+rVV10 relaxations in our DFT code as a clamped film, with starts and steps from PET-MAD (96 atoms): 153 s on 8 vCPUs (AMD EPYC).", "r²SCAN+rVV10 relaxations and responses to fields and strains, for 1 phase, in our DFT code (96 atoms): 4,386 s on 16 vCPUs (AMD EPYC).", "the phases relaxed again in r²SCAN, in our DFT code, with steps from PET-MAD (96 atoms): 96 s on 8 vCPUs (AMD EPYC).", "r²SCAN relaxations and responses to fields and strains, for 1 phase, in our DFT code (96 atoms): 2,791 s on 16 vCPUs (AMD EPYC).", "the phases relaxed again in PBEsol, in our DFT code, with steps from PET-MAD (96 atoms): 103 s on 8 vCPUs (AMD EPYC).", "PBEsol relaxations and responses to fields and strains, for 1 phase, in our DFT code (96 atoms): 3,355 s on 16 vCPUs (AMD EPYC).", "the phases relaxed again in LDA, in our DFT code, with steps from PET-MAD (96 atoms): 121 s on 8 vCPUs (Intel Xeon).", "LDA relaxations and responses to fields and strains, for 1 phase, in our DFT code (96 atoms): 2,385 s on 16 vCPUs (AMD EPYC).", "HSE06 single points in our DFT code, with a search for lower electronic states (96 atoms): 15 s on one H100."]}